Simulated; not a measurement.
{"material": "amorphous SiO₂/largely crystalline HfO₂ with an oxide layer of 50% Eu and 50% Lu, at 10.9×10¹⁴ cations/cm²", "family": "thinner and thicker dipole layers between amorphous silica and largely crystalline hafnia", "design": {"dopant": "Eu", "codopant": "Lu", "share": 50, "cations": 12}, "added_cations_1e14_per_cm2": {"Eu": 5.44, "Lu": 5.44}, "method": "Learned potentials made this structure. NEP89 quenched the two films, and PET-MAD relaxed them, and then, with every mass set to 25 u, melted the middle of the stack at 5000 K, held it at 3200 K for 4.5 ps, cooled it to 1400 K in 9 ps and then to 100 K, and relaxed it. r²SCAN in VASP at 420 eV (PAW, Γ point, dipole correction) then relaxed it for up to 12 steps, towards 0.12 eV/Å. Atoms tagged 0 stayed where the potentials put them, and those tagged 2 moved as one body. A threshold shift is the vacuum step of a blank, which is the same stack with a layer of HfO₂, less this stack's. The learned potential is poor for open 4f shells, so it melted Y in place of Eu, and only the DFT relaxation tells the two apart. There Eu is trivalent, with its 4f electrons held in the core, so their levels are left out of the gap. Our DFT code has no PAW file of Eu, Gd or Yb with 4f in the core, so VASP calculated these cells. The undoped ones are our DFT code's. The blank's layer has as many cations as this one. What HSE06 adds to the blank is taken from a blank with eight. No cell was tested for whether bonds still join the silica to the hafnia.", "check_against_measurements": "At this dose the method failed its check. With La, Al and Y, mean shifts from the blank were 0.37 V off, where predicting no shift gives 0.29, though the three came out in the measured order. From the stack with no layer, which wasn't the check's zero, they were 0.20 V off. The measured values were interpolated or scaled from other doses, and the other elements and quantities are unchecked at this one. No measured shift was compared for Eu. No measured shift was compared for Lu.", "limits": "There is no silicon channel, gate metal or fixed charge, and the layer was put at the interface by hand. The potentials have no explicit long-range electrostatics. PET-MAD's energies favour large dipoles more than r²SCAN's do, so it probably exaggerates differences between layers. The slab's free faces can set its gap. The melt's height is fixed by an assumed volume for each oxide, which the added thickness mostly repeats.", "note": "This is one small glass. Its step scatters from glass to glass by 0.6 to 1.2 V, depending on the layer, so only the mean of many is a prediction. A state's shares are of its weight inside VASP's PAW spheres, and another division would give other shares.", "zero_of_the_shifts": "The blank only adds HfO₂ to HfO₂, which should shift nothing, yet its vacuum step lies 0.41 ± 0.05 V from that of the stack with no layer, for an unknown cause. So the zero of these shifts is unsure by about that much, and those from the blank were mostly more negative than the measured ones.", "threshold_shift_of_all_cells_V": {"mean": -0.545, "standard_error": 0.083, "cells": 128, "mean_from_the_stack_with_no_layer": -0.135}, "r2SCAN": {"vacuum_step_hafnia_less_silica_eV": -1.86, "slab_gap_eV": 3.794, "highest_filled_state_shares": {"O": 0.89, "Si": 0.0, "Hf": 0.04, "Lu": 0.02, "Eu": 0.05}, "lowest_empty_state_shares": {"O": 0.15, "Si": 0.0, "Hf": 0.85, "Lu": 0.0, "Eu": 0.0}, "threshold_shift_V": 0.056, "largest_force_left_eV_per_angstrom": 0.123, "dopants": {"Eu": {"effective_coordination_number": 5.68, "oxygen_bond_angstrom": 2.312, "share_of_its_oxygens_on_Si": 0.44, "share_of_its_oxygens_on_Hf": 0.4}, "Lu": {"effective_coordination_number": 4.64, "oxygen_bond_angstrom": 2.153, "share_of_its_oxygens_on_Si": 0.6, "share_of_its_oxygens_on_Hf": 0.2}}, "Si_O_Si_bridges": 39, "oxygens_on_one_Si": 18, "O_O_bonds": 0}, "structure_from_the_learned_potentials": {"cell_angstrom": [10.5, 10.5, 31.0], "elements": "O O Si O O O O O O Si Si O Si Si Si O O O Si O O O Si O O O Si Si O O Si O O O Si O Si O O Si O O O O O Si O Si O Si Si O O Si Si Si O O O O O Si O O O O Si Si O O O O Hf Hf O Hf O O Hf O Hf O O Hf Hf O Hf O Hf O O O O O O Hf O O O O O Hf O Hf O O Hf Hf O O Hf O O O O O O O O O Hf O O O O Hf O O Hf Hf Hf O O Hf O Hf Hf O O O O O Hf O O O O O Lu Eu O O Lu Eu O Eu O O O Eu O O Lu O Lu O O Lu Eu O O Eu O Lu", "tags": "100001000111110101000100000111101001000111011101100111001001000100101010111212121111222121222211111122111121212122212122121122121111222222221122111111111111111111111111111111", "positions_angstrom": [[5.082, 4.216, 10.362], [2.27, 1.735, 8.606], [4.449, 5.534, 6.409], [8.019, 7.15, 5.416], [8.524, 3.012, 6.641], [0.97, 8.642, 13.575], [5.318, 6.712, 5.668], [0.569, 9.319, 8.856], [6.514, 10.289, 7.906], [3.079, 0.802, 9.674], [0.022, 8.227, 14.781], [5.879, 9.022, 10.036], [1.114, 1.295, 14.848], [1.57, 2.003, 11.739], [6.81, 8.898, 8.724], [2.31, 0.432, 15.546], [5.598, 1.404, 6.044], [8.346, 9.005, 9.331], [6.651, 0.181, 6.308], [6.735, 7.722, 7.614], [9.37, 0.597, 8.06], [4.064, 9.305, 11.897], [8.494, 4.187, 7.753], [1.124, 5.967, 8.532], [9.398, 8.479, 7.107], [2.342, 7.92, 7.385], [1.857, 1.486, 7.019], [9.818, 3.799, 10.429], [4.554, 0.92, 10.292], [9.014, 8.873, 14.654], [6.067, 1.413, 13.3], [7.057, 4.287, 8.454], [4.06, 4.991, 12.706], [2.818, 5.676, 6.315], [5.484, 4.293, 8.798], [2.744, 5.23, 10.379], [4.62, 2.615, 6.541], [8.17, 0.663, 5.872], [8.886, 5.684, 7.337], [5.421, 8.117, 16.767], [7.233, 5.559, 13.079], [8.462, 3.837, 11.323], [1.88, 10.378, 6.787], [4.848, 6.757, 15.97], [8.662, 3.636, 14.056], [1.372, 6.031, 10.134], [4.791, 5.529, 8.004], [3.73, 4.359, 11.297], [2.588, 7.752, 18.397], [1.972, 9.331, 8.02], [1.638, 6.504, 7.065], [0.254, 2.598, 11.019], [4.988, 3.587, 15.847], [7.699, 4.046, 12.775], [9.27, 1.555, 6.737], [6.573, 7.714, 5.994], [0.788, 8.508, 16.218], [0.367, 1.914, 6.46], [4.869, 4.063, 5.809], [6.288, 0.324, 12.095], [4.868, 2.918, 8.143], [9.285, 6.987, 6.455], [3.149, 9.836, 9.012], [4.62, 1.315, 13.975], [9.59, 3.572, 8.781], [6.321, 9.27, 5.522], [5.201, 10.089, 11.107], [9.541, 9.507, 8.363], [1.98, 0.622, 10.918], [3.066, 2.214, 6.222], [1.472, 7.484, 10.74], [0.346, 6.641, 6.064], [4.958, 4.237, 21.402], [8.481, 4.459, 21.386], [10.236, 0.646, 21.821], [3.169, 0.748, 24.046], [6.979, 8.794, 20.953], [8.419, 9.84, 23.568], [5.109, 9.904, 21.43], [6.668, 7.435, 25.581], [10.12, 1.989, 19.856], [8.261, 0.957, 19.869], [10.085, 5.85, 21.931], [6.599, 2.134, 19.135], [10.169, 5.996, 24.058], [3.165, 4.622, 25.531], [8.422, 3.331, 25.154], [1.659, 7.916, 21.062], [4.92, 8.583, 25.152], [1.97, 5.665, 14.984], [1.42, 7.112, 23.765], [4.918, 1.867, 23.761], [4.919, 7.114, 23.763], [3.167, 9.872, 25.514], [4.55, 8.085, 20.795], [8.389, 10.168, 21.412], [1.554, 2.869, 19.806], [1.768, 0.092, 19.669], [8.262, 6.147, 20.035], [9.855, 8.894, 20.761], [10.167, 7.434, 25.58], [3.169, 5.995, 24.058], [3.292, 3.044, 21.604], [1.539, 4.199, 21.472], [6.657, 0.582, 22.026], [10.2, 3.304, 21.651], [6.668, 5.998, 24.055], [3.298, 1.666, 19.924], [10.173, 2.182, 25.574], [6.788, 3.309, 21.099], [8.419, 8.586, 25.153], [4.844, 5.647, 19.884], [8.424, 4.59, 23.575], [1.423, 1.866, 23.756], [1.414, 9.838, 23.567], [6.88, 3.799, 18.022], [6.671, 9.878, 25.524], [3.206, 0.275, 21.795], [4.924, 9.839, 23.568], [10.174, 4.624, 25.532], [1.29, 9.811, 21.406], [3.169, 2.178, 25.581], [6.545, 5.789, 21.908], [1.391, 5.58, 19.972], [4.915, 4.588, 23.575], [4.918, 3.331, 25.156], [8.994, 3.601, 19.514], [6.67, 4.625, 25.526], [3.071, 6.833, 20.087], [6.38, 7.049, 20.232], [10.34, 7.006, 20.274], [2.902, 4.844, 17.586], [8.418, 7.115, 23.764], [10.171, 0.747, 24.048], [6.669, 2.184, 25.577], [1.419, 8.582, 25.152], [6.669, 0.749, 24.049], [3.172, 7.432, 25.584], [10.168, 9.876, 25.523], [8.42, 1.866, 23.761], [7.099, 1.169, 14.574], [3.188, 5.628, 21.903], [1.422, 3.331, 25.154], [1.419, 4.587, 23.573], [10.13, 0.859, 15.285], [9.967, 6.647, 14.857], [5.908, 7.392, 18.23], [6.452, 2.962, 12.865], [8.27, 10.47, 15.768], [5.018, 5.007, 17.683], [1.454, 2.838, 15.301], [5.109, 0.586, 19.823], [4.474, 1.06, 16.05], [8.743, 5.199, 17.929], [4.765, 3.102, 19.497], [2.123, 9.809, 17.474], [10.109, 6.894, 18.34], [0.057, 1.609, 18.028], [0.111, 5.178, 10.752], [0.135, 4.528, 14.672], [2.86, 2.956, 11.56], [6.775, 8.63, 16.013], [3.914, 5.162, 14.713], [7.545, 5.35, 16.123], [2.036, 9.046, 11.898], [0.019, 4.546, 16.863], [6.628, 1.358, 17.21], [1.571, 3.069, 17.467], [7.716, 6.94, 14.699], [3.167, 1.512, 17.859], [1.24, 1.41, 13.192], [1.397, 6.425, 17.012], [4.375, 9.389, 16.841], [7.06, 3.211, 15.779]]}, "structure_after_r2SCAN": {"cell_angstrom": [10.5, 10.5, 31.0], "elements": "O O Si O O O O O O Si Si O Si Si Si O O O Si O O O Si O O O Si Si O O Si O O O Si O Si O O Si O O O O O Si O Si O Si Si O O Si Si Si O O O O O Si O O O O Si Si O O O O Hf Hf O Hf O O Hf O Hf O O Hf Hf O Hf O Hf O O O O O O Hf O O O O O Hf O Hf O O Hf Hf O O Hf O O O O O O O O O Hf O O O O Hf O O Hf Hf Hf O O Hf O Hf Hf O O O O O Hf O O O O O Lu Eu O O Lu Eu O Eu O O O Eu O O Lu O Lu O O Lu Eu O O Eu O Lu", "tags": "100001000111110101000100000111101001000111011101100111001001000100101010111212121111222121222211111122111121212122212122121122121111222222221122111111111111111111111111111111", "positions_angstrom": [[5.123, 4.208, 10.363], [2.27, 1.735, 8.606], [4.449, 5.534, 6.409], [8.019, 7.15, 5.416], [8.524, 3.012, 6.641], [1.006, 8.656, 13.414], [5.318, 6.712, 5.668], [0.569, 9.319, 8.856], [6.514, 10.289, 7.906], [3.118, 0.811, 9.652], [0.053, 8.31, 14.635], [5.885, 8.999, 10.038], [1.201, 1.337, 14.775], [1.612, 2.012, 11.696], [6.81, 8.898, 8.724], [2.458, 0.513, 15.397], [5.598, 1.404, 6.044], [8.346, 9.005, 9.33], [6.651, 0.181, 6.308], [6.735, 7.722, 7.614], [9.37, 0.597, 8.06], [4.141, 9.354, 11.928], [8.494, 4.187, 7.753], [1.124, 5.967, 8.532], [9.398, 8.479, 7.107], [2.342, 7.92, 7.385], [1.857, 1.486, 7.019], [9.856, 3.824, 10.397], [4.599, 0.921, 10.257], [9.063, 8.972, 14.463], [6.209, 1.449, 13.204], [7.057, 4.287, 8.454], [4.076, 5.03, 12.653], [2.818, 5.676, 6.315], [5.484, 4.293, 8.798], [2.743, 5.113, 10.313], [4.62, 2.615, 6.541], [8.17, 0.663, 5.872], [8.886, 5.684, 7.337], [5.518, 8.267, 16.637], [7.18, 5.628, 12.866], [8.49, 3.855, 11.249], [1.88, 10.378, 6.787], [4.955, 6.921, 15.814], [8.657, 3.798, 13.965], [1.423, 6.001, 10.116], [4.791, 5.529, 8.004], [3.768, 4.335, 11.274], [2.773, 7.888, 18.258], [1.972, 9.331, 8.02], [1.638, 6.504, 7.065], [0.321, 2.645, 10.976], [5.138, 3.618, 15.691], [7.69, 4.121, 12.656], [9.27, 1.555, 6.737], [6.573, 7.714, 5.994], [0.834, 8.638, 16.045], [0.367, 1.914, 6.46], [4.869, 4.063, 5.809], [6.405, 0.341, 12.009], [4.868, 2.918, 8.143], [9.285, 6.987, 6.455], [3.149, 9.836, 9.012], [4.789, 1.299, 13.912], [9.59, 3.572, 8.781], [6.321, 9.27, 5.522], [5.262, 10.111, 11.088], [9.541, 9.507, 8.363], [2.023, 0.631, 10.893], [3.066, 2.214, 6.222], [1.617, 7.448, 10.706], [0.346, 6.641, 6.064], [5.117, 4.384, 21.216], [8.631, 4.633, 21.195], [10.346, 0.811, 21.654], [3.308, 0.903, 23.847], [7.097, 8.992, 20.73], [8.557, 9.995, 23.368], [5.233, 10.053, 21.253], [6.806, 7.59, 25.382], [10.27, 2.184, 19.706], [8.402, 1.161, 19.704], [10.244, 6.007, 21.745], [6.681, 2.162, 18.948], [10.307, 6.151, 23.858], [3.303, 4.777, 25.332], [8.56, 3.486, 24.955], [1.78, 8.098, 20.863], [5.058, 8.738, 24.953], [2.101, 5.792, 14.762], [1.558, 7.267, 23.566], [5.056, 2.022, 23.562], [5.058, 7.269, 23.564], [3.305, 10.027, 25.315], [4.69, 8.233, 20.663], [8.51, 10.34, 21.221], [1.695, 3.068, 19.638], [1.832, 0.325, 19.557], [8.387, 6.346, 19.878], [9.98, 9.056, 20.624], [10.306, 7.589, 25.381], [3.307, 6.15, 23.859], [3.427, 3.225, 21.427], [1.663, 4.383, 21.284], [6.78, 0.741, 21.834], [10.352, 3.463, 21.518], [6.806, 6.153, 23.856], [3.407, 1.841, 19.775], [10.311, 2.336, 25.375], [6.947, 3.491, 20.912], [8.557, 8.741, 24.953], [4.979, 5.8, 19.737], [8.562, 4.745, 23.376], [1.561, 2.021, 23.556], [1.553, 9.992, 23.368], [7.111, 3.776, 17.862], [6.81, 10.033, 25.325], [3.334, 0.436, 21.626], [5.063, 9.994, 23.369], [10.312, 4.779, 25.333], [1.391, 9.971, 21.246], [3.307, 2.333, 25.382], [6.679, 5.958, 21.735], [1.537, 5.758, 19.773], [5.053, 4.743, 23.376], [5.057, 3.486, 24.957], [9.258, 3.869, 19.38], [6.808, 4.78, 25.327], [3.211, 7.003, 19.954], [6.505, 7.224, 20.074], [10.473, 7.181, 20.099], [3.094, 4.92, 17.289], [8.556, 7.27, 23.564], [10.309, 0.902, 23.849], [6.807, 2.339, 25.378], [1.558, 8.736, 24.953], [6.807, 0.904, 23.85], [3.31, 7.587, 25.384], [10.307, 10.031, 25.324], [8.559, 2.021, 23.562], [7.317, 1.274, 14.414], [3.306, 5.797, 21.736], [1.56, 3.485, 24.954], [1.558, 4.741, 23.373], [10.254, 0.854, 15.276], [9.994, 6.729, 14.76], [6.028, 7.543, 18.091], [6.489, 3.0, 12.735], [8.35, 10.513, 15.638], [5.254, 5.117, 17.53], [1.539, 2.891, 15.195], [5.186, 0.71, 19.648], [4.566, 1.155, 15.95], [8.88, 5.378, 17.721], [4.919, 3.236, 19.345], [2.164, 9.951, 17.359], [10.246, 7.129, 18.18], [0.185, 1.813, 17.885], [0.133, 5.211, 10.764], [0.286, 4.617, 14.394], [2.936, 2.924, 11.583], [6.879, 8.785, 15.897], [4.043, 5.255, 14.639], [7.449, 5.45, 16.008], [2.124, 9.052, 11.8], [0.175, 4.677, 16.661], [6.691, 1.379, 17.066], [1.71, 3.227, 17.301], [7.692, 7.036, 14.492], [3.271, 1.676, 17.723], [1.218, 1.442, 13.132], [1.555, 6.557, 16.832], [4.483, 9.535, 16.734], [7.179, 3.269, 15.653]]}, "run_times": ["melt and quench of 2 cells with the learned potential PET-MAD, 64 runs (174 atoms): 2,977 to 5,186 s each on 4 vCPUs (AMD EPYC, Intel Xeon).", "r²SCAN relaxation in VASP, 128 runs (174 atoms): 2,202 to 7,858 s each on 16 vCPUs (AMD EPYC, Intel Xeon).", "HSE06 single point in VASP, 4 runs (174 atoms): 1,638 to 2,605 s each on 16 vCPUs (AMD EPYC, Intel Xeon)."]}